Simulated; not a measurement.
{"formula": "Ag2NiScF7", "space_group": "Imm2", "property": "surface energy and band edges", "of": {"face": "(1 0 1)", "terminations": ["half a plane of F, with F at 0.34 Å and Ag2Ni at 1.22 Å beneath it as cut", "half a plane of F, with 2 F at 0.22 Å and 2 F at 0.79 Å beneath it as cut"]}, "method": {"name": "r²SCAN+U (U = 2.4 eV on Ni) on a slab", "program": "dft"}, "notes": ["The cut leaves half of one plane on each side, and a face that ends in a whole plane can have very different values.", "The cut breaks 14.1 Ag–F (2.38 to 2.69 Å), 3.5 Ni–F (1.99 to 2.00 Å) and 1.8 Sc–F (2.01 Å) bonds per nm², for the two new faces together.", "The slab's two sides differ, so its energy and stress are their means, and any pair of numbers is in the order of the terminations.", "With a U, the d or f electrons at a face may have several states, and no other was sought.", "The slab is bare and stoichiometric. A learned potential (PET-OMat) chose its cut.", "The remaining notes are on the crystal's structure and ground state.", "In our tests on five chlorides and bromides, the gap in r²SCAN with a U was up to 1.5 eV too narrow. We have tested no fluoride, whose gap may be several eV too narrow.", "r²SCAN+U can choose the wrong magnetic order, or give one to a crystal that really has none."], "caution": "Some of these results are doubtful; see the notes after them.", "values": {"mean_surface_energy_J_per_m2": null, "ionisation_energy_eV": null, "electron_affinity_eV": null}, "structure": {"cell": {"a": 7.432, "b": 10.525, "c": 7.778}, "sites": [["Ag", "4c", 0.2421, 0, 0], ["Ag", "4d", 0, 0.2658, 0.2105], ["Ni", "4c", 0.2481, 0, 0.4618], ["Sc", "4d", 0, 0.2481, 0.7148], ["F", "2a", 0, 0, 0.371], ["F", "2b", 0, 0.5, 0.0482], ["F", "4d", 0, 0.1545, 0.944], ["F", "4d", 0, 0.3487, 0.4907], ["F", "8e", 0.1978, 0.1325, 0.6392], ["F", "8e", 0.1999, 0.3666, 0.7848]], "relaxed_in": "r²SCAN+U (U = 2.4 eV on Ni)", "starting_structure": "a calculated one from the Materials Cloud three-dimensional crystals database, as copied in the data set Massive Atomic Diversity", "slab": {"atoms": 132, "thickness_A": 16.1, "surface_cell": {"a": 10.53, "b": 10.76, "gamma": 90.0}}}, "ground_state": {"method": "r²SCAN+U", "program": "dft", "energy_above_hull_meV_per_atom": 13, "magnetic_order": "antiferromagnetic"}, "notes_on_the_results": {"notes": ["As cut, the slab has an electric field inside, from a polar cut or from charge that passes between its sides, and it wasn't relaxed. Another termination of this face needn't have one. Such a field tilts a slab's levels, and makes its energy depend on its thickness. So its figures are unreliable, and none is given as a value."], "on_the_method": {"known_error": "None applies, since it gives no value."}}, "run_times": {"this_property": ["The learned potential PET-OMat, first guess at the structure, which DFT may not use (22 atoms): 11 s on 4 vCPUs (AMD EPYC).", "The learned potential PET-OMat, screening and relaxations of candidate slabs, 6 runs: from 9 s (at most 96 atoms) to 11 min (at most 96 atoms, 11 faces) on 16 vCPUs (AMD EPYC), summing to 25 min.", "r²SCAN+U single point, 22 runs (spin-polarised): from 23 s (22 atoms, 42 k-points) to 34 min (154 atoms, 9 k-points, cell with vacuum) on 16 vCPUs (Intel Xeon), summing to 2.8 h.", "r²SCAN+U single point (22 atoms, 36 k-points, spin-polarised): 86 s on 4 vCPUs (Intel Xeon).", "r²SCAN+U single point, 2 runs (132 atoms, spin-polarised, cell with vacuum): 13 min (32 k-points) and 13 min (36 k-points) on 32 vCPUs (Intel Xeon).", "r²SCAN+U relaxation in a fixed cell, 4 runs (6 k-points, spin-polarised, cell with vacuum): from 9.4 min (88 atoms, 14 steps) to 17 min (132 atoms, 10 steps) on 16 vCPUs (Intel Xeon), summing to 51 min.", "r²SCAN+U single point with band energies, 2 runs (132 atoms, 6 k-points, bands at 17 k-points, spin-polarised, cell with vacuum): 17 to 24 min each on 16 vCPUs (Intel Xeon).", "r²SCAN+U single point with band energies (22 atoms, 3×3×3 k-mesh, bands at 1 k-point, spin-polarised): 57 s on 4 vCPUs (Intel Xeon).", "HSE06 single point with band energies (22 atoms, 3×3×3 k-mesh, bands at 1 k-point, spin-polarised): 96 s on 16 vCPUs (AMD EPYC).", "Together these used 91 vCPU-hours.", "These runs were for 9 cuts of its faces together."]}}